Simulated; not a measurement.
{"formula": "Cs2TeI6", "space_group": "Fm-3m", "property": "relaxed structure and ground state", "method": {"name": "PBE+D3", "program": "dft", "in_general": "The crystal is relaxed with density functional theory in a plane-wave PAW code, using PBE+D3, with spin. That is PBE, a GGA functional, with the D3(BJ) correction for dispersion forces. DFT starts from a learned potential's guess (PET-MAD or PET-OMat) where that lies near the starting structure, and from the starting structure too where the guess goes far. A few collinear magnetic orders are tried wherever a moment survives, and the relaxation keeps the starting symmetry unless such an order lowers it. All this is at 0 K, for perfectly ordered crystals, without zero-point energy, spin–orbit coupling or a Hubbard U.", "caveats": ["Spin–orbit coupling, which is left out, may narrow this gap. In our tests on 207 iodides, pooled over methods from PBE and r²SCAN to hybrids and G₀W₀, it took 0.2 eV off the gap in the median, and up to 0.5."]}, "values": {"volume_Å3_per_atom": 44.39, "density_g_per_cm3": 4.8, "formation_energy_eV_per_atom": -0.842, "band_gap_eV": 1.19, "least_direct_gap_eV": 1.55, "magnetic_order": "none"}, "structure": {"cell": {"a": 11.691}, "sites": [["Cs", "8c", 0.25, 0.25, 0.25], ["Te", "4a", 0, 0, 0], ["I", "24e", 0.2527, 0, 0]], "relaxed_in": "PBE+D3", "starting_structure": "a calculated one from the Materials Project", "before_relaxation": {"space_group": "Fm-3m", "cell": {"a": 11.865}, "sites": [["Cs", "8c", 0.25, 0.25, 0.25], ["Te", "4a", 0, 0, 0], ["I", "24e", 0.2493, 0, 0]]}}, "measured": ["Measured at an unlisted temperature: a = 11.700 Å (Manojlovic, Bulletin of the Institute of Nuclear Sciences Boris Kidrich 6, 149, 1956; COD 1534979). The relaxed volume is 0.2% smaller. Only the cell is compared, since that entry's coordinates are uncertain."], "notes_on_the_results": {"notes": ["Relaxed Cs₂TeI₆: space group Fm-3m, 9 atoms in the primitive cell, 44.39 Å³ per atom, 4.80 g/cm³", "Neighbours: Cs has 12 I at 4.13 Å [CsI₁₂ cuboctahedron]. Te has 6 I at 2.95 Å [TeI₆ octahedron]. I has 1 Te at 2.95 Å and 4 Cs at 4.13 Å.", "Formation energy: −0.842 eV per atom, from bcc Cs (space group Im-3m), trigonal Te (space group P3_121) and solid I₂ (space group Cmce).", "Magnetism: no moments survive from a start with parallel spins.", "Band gap (PBE+D3): 1.19 eV, indirect, from Γ to L. The least direct gap is 1.55 eV, at L. Spin–orbit coupling, which is left out, may narrow this gap. In our tests on 207 iodides, pooled over methods from PBE and r²SCAN to hybrids and G₀W₀, it took 0.2 eV off the gap in the median, and up to 0.5."]}, "run_times": {"this_calculation": ["PBE+D3 single point (9 atoms, 3×3×3 k-mesh, spin-polarised): 11 s on 4 vCPUs (Intel Xeon).", "PBE+D3 relaxation, 2 runs (9 atoms): 23 s (3×3×3 k-mesh, 6 steps) and 31 s (5×5×5 k-mesh, 5 steps) on 4 vCPUs (Intel Xeon).", "PBE+D3 single point with band energies, 2 runs (9 atoms, 3×3×3 k-mesh): 8 s (bands at 13 k-points) and 17 s (bands at 22 k-points) on 4 vCPUs (Intel Xeon).", "s-dftd3, D3 dispersion energies at several volumes (9 atoms): 2 s on 4 vCPUs (Intel Xeon).", "Together these used 6.1 vCPU-minutes."]}}